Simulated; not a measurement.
{"formula": "Ca2Pd3ZnAs4", "space_group": "P-4m2", "property": "relaxed structure and formation energy", "method": {"name": "r²SCAN", "program": "dft", "known_error": "On compounds other than oxides and halides in our tests, it missed measured formation enthalpies by 0.06 eV per atom and volumes by 1.6% on average. Its competing phases and elements may have used any of our builds. Put on one zero, their energies agreed within 0.13 meV per atom in nine of ten, but about one magnetic run in fifty ended in another state."}, "notes": ["A learned potential took the relaxation's first steps, and DFT finished it. No distortion of lower symmetry was looked for, except any that an order of spins or orbitals brings, so the crystal may be unstable against one.", "The hull is built from a list of measured and predicted phases of these elements, in the same method. Most of those were relaxed by a learned potential and then loosely by DFT, which in a few left the potential's cell as it was.", "In our tests the cohesive energies of 22 transition metals missed by 0.4 eV per atom on average, and a compound carries its elements' errors in proportion.", "The states at the Fermi level are averaged over about 0.1 eV.", "A label such as Pd1 counts that element's sites, in the structure's order.", "Our list of phases has no other structure of this formula, so none was compared."], "structure": {"cell": {"a": 4.24, "c": 10.66}, "sites": [["Ca", "2g", 0, 0.5, 0.2509], ["Pd", "1a", 0, 0, 0], ["Pd", "2g", 0, 0.5, 0.6306], ["Zn", "1b", 0.5, 0.5, 0], ["As", "1c", 0.5, 0.5, 0.5], ["As", "1d", 0, 0, 0.5], ["As", "2g", 0, 0.5, 0.8609]], "relaxed_in": "r²SCAN", "before_relaxation": {"source": "a calculated one from the Alexandria database", "space_group": "P-4m2", "cell": {"a": 4.239, "c": 10.896}, "sites": [["Ca", "2g", 0, 0.5, 0.2475], ["Pd", "1a", 0, 0, 0], ["Pd", "2g", 0, 0.5, 0.6344], ["Zn", "1b", 0.5, 0.5, 0], ["As", "1c", 0.5, 0.5, 0.5], ["As", "1d", 0, 0, 0.5], ["As", "2g", 0, 0.5, 0.861]]}}, "values": {"formation_energy_eV_per_atom": -0.739, "energy_above_hull_meV_per_atom": 74, "cohesive_energy_eV_per_atom": 3.68, "band_gap_eV": 0.0, "states_at_fermi_level_per_eV_per_atom": 0.38, "unenhanced_sommerfeld_coefficient_mJ_per_K2_per_mol_of_atoms": 0.9, "density_g_per_cm3": 6.62, "volume_Å3_per_atom": 19.16, "magnetic_order": "none", "dimensions_of_bonding": 3, "is_polar": false, "nearest_neighbours_Å": {"Pd–As": 2.46, "Zn–As": 2.59, "Ca–As": 3.23}, "neighbours": {"Ca": "8 As (4 at 3.23 and 4 at 3.40 Å), 6 Pd (4 at 3.25 and 2 at 3.41 Å) and 2 Zn at 3.41 Å", "Pd1": "4 As at 2.59 Å and 4 Zn at 3.00 Å [PdAs₄ tetrahedron]", "Pd2": "5 As (1 at 2.46 and 4 at 2.54 Å)", "Zn": "4 As at 2.59 Å and 4 Pd at 3.00 Å [ZnAs₄ tetrahedron]", "As1 and As2": "4 Pd at 2.54 Å, 4 As at 3.00 Å and 4 Ca at 3.40 Å", "As3": "3 Pd (1 at 2.46 and 2 at 2.59 Å), 2 Zn at 2.59 Å and 4 Ca at 3.23 Å"}, "lowest_mixture_of_other_formulas": [{"formula": "Ca3Pd4As4", "space_group": "Pmmm", "share_of_atoms": 0.6, "formation_energy_eV_per_atom": -0.964, "structure_is_by_analogy": true}, {"formula": "CaZn2As2", "space_group": "P-3m1", "share_of_atoms": 0.182, "formation_energy_eV_per_atom": -0.806, "structure_is_from": "the Materials Project"}, {"formula": "PdAs2", "space_group": "Pa-3", "share_of_atoms": 0.164, "formation_energy_eV_per_atom": -0.345, "structure_is_from": "the Materials Project"}, {"formula": "PdZn", "space_group": "P4/mmm", "share_of_atoms": 0.054, "formation_energy_eV_per_atom": -0.596, "structure_is_from": "the Materials Project"}], "energy_above_that_mixture_meV_per_atom": 74}, "notes_on_the_results": {"notes": ["Through its 8 As, Ca shares faces with 4 Ca and 5 Pd, edges with 4 Ca, 2 Pd and 2 Zn, and corners with 4 Ca, 8 Pd and 4 Zn. Through its 4 As, Pd1 shares edges with 4 Ca and 4 Zn, and corners with 8 Ca and 8 Pd (Pd–As–Pd 110 to 125°). Through its 5 As, Pd2 shares faces with 5 Ca, edges with 4 Pd, and corners with 4 Ca, 6 Pd (Pd–As–Pd 113 to 125°) and 2 Zn. Through its 4 As, Zn shares edges with 4 Ca and 4 Pd, and corners with 8 Ca, 4 Pd and 4 Zn (Zn–As–Zn 110°).", "The formation energy is relative to fcc Ca, fcc Pd (ferromagnetic in r²SCAN, unlike the real metal; the moments lower that metal by about 10 meV per Pd atom), hcp Zn and black As (not its usual form).", "No lower state came from starting with parallel spins."]}, "run_times": {"relaxation_and_ground_state": ["The learned potential PET-MAD, first guess at the structure, which DFT may not use (10 atoms): 15 s on 4 vCPUs (AMD EPYC).", "r²SCAN single point, 5 runs (10 atoms): from 9 s (196 k-points, light settings) to 27 s (432 k-points) on 4 vCPUs (AMD EPYC), summing to 84 s.", "r²SCAN relaxation (10 atoms, 196 k-points, 6 steps): 35 s on 4 vCPUs (AMD EPYC).", "r²SCAN single point with band energies (10 atoms, 256 k-points, bands at 115 k-points): 17 s on 16 vCPUs (AMD EPYC).", "Together these used 13 vCPU-minutes."]}}